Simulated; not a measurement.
{"formula": "Sr6TeSe2S3", "space_group": "C2/m", "property": "Bader charges", "method": {"name": "r²SCAN+rVV10, with Bader's analysis of the density", "program": "our DFT code", "known_error": "In our tests on over 100 crystals, our DFT code's and VASP's mean charges of an element differed by 0.01 e in the median, and by about 0.3 e at most, in perchlorates, where our DFT code's match a calculation with all the electrons."}, "notes": ["A Bader charge is not an oxidation state: in a salt it's usually smaller, and in an alloy it also counts how the atoms share the space.", "Our own script averages the atoms' charges, and gives any maximum of the density on a bond between two like atoms of a non-metal or metalloid to those atoms.", "The values leave out spin–orbit coupling.", "The remaining notes are on the crystal's structure and ground state.", "The gap in r²SCAN+rVV10 is typically 20 to 30% too narrow, by our tests.", "With spin–orbit coupling a gap in r²SCAN+rVV10 is usually too narrow, so it needn't be nearer the real one than the gap without."], "values": {"mean_charges_e": {"Sr": 1.51, "Te": -1.44, "Se": -1.5, "S": -1.54}, "mean_basin_volumes_Å3": {"Sr": 19.4, "Te": 47.5, "Se": 41.2, "S": 37.2}}, "structure": {"cell": {"a": 19.126, "b": 4.38, "c": 8.785, "beta": 103.4}, "sites": [["Sr", "4i", 0.1659, 0, 0.5874], ["Sr", "4i", 0.1728, 0, 0.0819], ["Sr", "4i", 0.4981, 0, 0.2666], ["Te", "2a", 0, 0, 0], ["Se", "4i", 0.3329, 0, 0.6651], ["S", "2c", 0, 0, 0.5], ["S", "4i", 0.3334, 0, 0.1686]], "relaxed_in": "r²SCAN+rVV10", "starting_structure": "a calculated one from the Alexandria database"}, "ground_state": {"method": "r²SCAN+rVV10", "program": "our DFT code", "energy_above_hull_meV_per_atom": 27, "magnetic_order": "none"}, "run_times": {"this_property": ["Our DFT code, r²SCAN+rVV10 single point with Bader charges (12 atoms, 120 k-points): 12 s on 16 vCPUs (AMD EPYC)."]}}